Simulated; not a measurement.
{"formula": "Ba8Pd5Ag", "space_group": "I-4", "property": "Bader charges", "method": {"name": "r²SCAN, with Bader's analysis of the density", "program": "our DFT code", "known_error": "In our tests on over 100 crystals, our DFT code's and VASP's mean charges of an element differed by 0.01 e in the median, and by about 0.3 e at most, in perchlorates, where our DFT code's match a calculation with all the electrons."}, "notes": ["A Bader charge is not an oxidation state: in a salt it's usually smaller, and in an alloy it also counts how the atoms share the space.", "Our own script averages the atoms' charges, and gives any maximum of the density on a bond between two like atoms of a non-metal or metalloid to those atoms.", "Electrons between the atoms, as in an electride, count as an atom's unless the density has a maximum there."], "values": {"mean_charges_e": {"Ba": 1.1, "Pd": -1.52, "Ag": -1.2}, "mean_basin_volumes_Å3": {"Ba": 30.6, "Pd": 39.7, "Ag": 40.7}}, "structure": {"cell": {"a": 9.928, "c": 9.823}, "sites": [["Ba", "8g", 0.06, 0.3078, 0.9331], ["Ba", "8g", 0.0669, 0.1794, 0.3167], ["Pd", "2a", 0, 0, 0], ["Pd", "8g", 0.1295, 0.2473, 0.6253], ["Ag", "2c", 0, 0.5, 0.25]], "relaxed_in": "r²SCAN", "starting_structure": "a calculated one from the Alexandria database"}, "ground_state": {"method": "r²SCAN", "program": "our DFT code", "energy_above_hull_meV_per_atom": 27, "magnetic_order": "none"}, "run_times": {"this_property": ["Our DFT code, r²SCAN single point with Bader charges (14 atoms, 192 k-points): 48 s on 16 vCPUs (Intel Xeon)."]}}